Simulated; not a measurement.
{"material": "amorphous Ga₀.₉Mg₀.₁O₁.₄₅ on Ge", "family": "amorphous insulators on silicon, germanium and other cubic channels", "design": {"channel": "Ge", "host": "Ga", "guest": "Mg", "share": 0.1, "nitrogen": 0}, "what": "one cell of amorphous Ga₀.₉Mg₀.₁O₁.₄₅", "formula": "Ga46Mg5O74", "method": "Quenched from the melt with the learned potential PET-MAD, which also gave the vibrations, and relaxed with its cell in r²SCAN (our DFT code). The gap with vibrations is from one snapshot, so its difference from the gap at rest is noisy. A gap is at Γ. It passes over one filled level for every 20 anions, and up to as many empty ones that are spread over fewer than ten atoms. The optical permittivity is from r²SCAN in VASP.", "check_against_measurements": {"summary": "This method failed its check, against internal photoemission from one group on 12 channels and photoemission from seven groups on silicon. Between channels, a change in the insulator's conduction edge over the channel's valence edge was 0.68 eV off (root mean square), where 0.5 was allowed and predicting no change gives 0.70. A change of insulator was 0.69 eV off for electrons, against 0.64, and 0.87 for holes, against 0.92. Without silica, both were about twice as far off as predicting no change. Against internal photoemission, the conduction edges of insulators other than silica lay 0.5 eV too low on silicon, on average, and 0.5 eV too high on germanium. Barriers for holes were 0.7 eV too high on average, and Al₂O₃'s and HfO₂'s on silicon 0.9 to 2.3 eV too high. Nine of the alloy channels weren't compared, SiGe among them. The channel's gap, which the barrier for electrons subtracts, is unchecked, as are the density, the permittivity and the bonds.", "properties": {}}, "caveats": ["By our own rule, a cell is partly crystallised if its cations' strongest Bragg peak is over half a perfect crystal's. Glassy ones have 0.15 to 0.4 of it, and some lie between.", "The hybrid's gaps of these glasses can miss those of real films by about 2 eV either way. Silica's is 9.9 eV against a measured 8.9 (Afanas'ev and Stesmans, 2000)."], "quench_ps": 14.7, "partly_crystallised": false, "density_g_cm3": 4.8, "optical_permittivity_zz": 3.293, "gap_ev": {"r2scan": 2.739, "hse06": 3.901, "dielectric_dependent_pbe0": 5.184, "dielectric_dependent_pbe0_with_vibrations": 4.872}, "cations": {"Ga": {"anions_around": 4.413, "median_bond_angstrom": 1.879}, "Mg": {"anions_around": 4.6, "median_bond_angstrom": 2.041}}, "largest_force_left_ev_angstrom": 0.047, "structure_from_learned_potential": {"lattice_angstrom": [[11.626, 0.0, 0.0], [0.0, 11.626, 0.0], [0.0, 0.0, 11.626]], "sites_fractional": [["O", 0.2677, 0.1575, 0.862], ["O", 0.2161, 0.8097, 0.708], ["O", 0.2229, 0.4222, 0.448], ["O", 0.6328, 0.8825, 0.7662], ["Ga", 0.5789, 0.3525, 0.9365], ["O", 0.2306, 0.2111, 0.4754], ["Ga", 0.0588, 0.7149, 0.2419], ["O", 0.0147, 0.3164, 0.1045], ["Ga", 0.7552, 0.5341, 0.9608], ["O", 0.3625, 0.6013, 0.3132], ["O", 0.6222, 0.2158, 0.3859], ["O", 0.0098, 0.9732, 0.8939], ["Ga", 0.0898, 0.5913, 0.8669], ["O", 0.0714, 0.2934, 0.8281], ["Ga", 0.3693, 0.7175, 0.1991], ["O", 0.5881, 0.9328, 0.0424], ["Ga", 0.4621, 0.0796, 0.5421], ["Ga", 0.7434, 0.4576, 0.7119], ["Ga", 0.1644, 0.0354, 0.8931], ["Ga", 0.9321, 0.6617, 0.6964], ["Ga", 0.6679, 0.9375, 0.9068], ["Mg", 0.7828, 0.5632, 0.2529], ["Ga", 0.0998, 0.3147, 0.4541], ["Ga", 0.6687, 0.0662, 0.3851], ["O", 0.2337, 0.9301, 0.9984], ["Ga", 0.1199, 0.3549, 0.9684], ["Ga", 0.9545, 0.0659, 0.0155], ["O", 0.2117, 0.0822, 0.2324], ["Ga", 0.4992, 0.5283, 0.3504], ["O", 0.2326, 0.3023, 0.0776], ["O", 0.4596, 0.2264, 0.5818], ["Ga", 0.5699, 0.5974, 0.1025], ["O", 0.4293, 0.3324, 0.8953], ["O", 0.5408, 0.7294, 0.1984], ["Mg", 0.5678, 0.1026, 0.045], ["O", 0.0352, 0.4955, 0.9777], ["Ga", 0.9193, 0.8545, 0.8445], ["Ga", 0.0256, 0.8724, 0.4926], ["O", 0.6397, 0.0936, 0.8889], ["O", 0.941, 0.0508, 0.1724], ["O", 0.3718, 0.5883, 0.7954], ["O", 0.8222, 0.5507, 0.8246], ["Ga", 0.8901, 0.9281, 0.2592], ["Ga", 0.2304, 0.0787, 0.3928], ["O", 0.2583, 0.332, 0.6771], ["O", 0.781, 0.8337, 0.202], ["O", 0.4007, 0.9618, 0.6242], ["O", 0.2085, 0.7275, 0.1738], ["O", 0.9474, 0.5968, 0.1937], ["O", 0.4033, 0.1164, 0.0667], ["O", 0.1053, 0.6294, 0.3725], ["Ga", 0.0105, 0.3817, 0.707], ["Ga", 0.3383, 0.3378, 0.5298], ["O", 0.9929, 0.7161, 0.8415], ["O", 0.2359, 0.4568, 0.8956], ["O", 0.8517, 0.1748, 0.9543], ["O", 0.4789, 0.7351, 0.6639], ["O", 0.6077, 0.0066, 0.5255], ["O", 0.7314, 0.6426, 0.0768], ["Ga", 0.5706, 0.3115, 0.5051], ["O", 0.4553, 0.8117, 0.4241], ["Ga", 0.924, 0.1365, 0.5931], ["Ga", 0.1561, 0.7961, 0.0379], ["Ga", 0.6293, 0.8593, 0.1743], ["O", 0.679, 0.7918, 0.5626], ["Ga", 0.8325, 0.3757, 0.4932], ["Mg", 0.8528, 0.7576, 0.0731], ["O", 0.3696, 0.8868, 0.2009], ["Ga", 0.5185, 0.8492, 0.5598], ["O", 0.8361, 0.6594, 0.3826], ["O", 0.0521, 0.2413, 0.6113], ["O", 0.325, 0.6141, 0.5561], ["O", 0.4087, 0.619, 0.0694], ["O", 0.157, 0.0466, 0.7232], ["O", 0.8128, 0.4277, 0.0689], ["O", 0.8089, 0.8769, 0.9553], ["Mg", 0.6681, 0.3326, 0.2671], ["O", 0.8333, 0.7981, 0.7204], ["Ga", 0.7506, 0.1825, 0.8195], ["Ga", 0.9647, 0.465, 0.1151], ["Ga", 0.7275, 0.6542, 0.4939], ["Ga", 0.2414, 0.9435, 0.6345], ["O", 0.1019, 0.125, 0.0218], ["O", 0.8104, 0.1005, 0.701], ["O", 0.5962, 0.5066, 0.9673], ["Ga", 0.3222, 0.5851, 0.9466], ["Ga", 0.3371, 0.2318, 0.981], ["O", 0.0512, 0.5358, 0.7211], ["Ga", 0.1234, 0.2062, 0.1652], ["O", 0.7811, 0.4257, 0.3509], ["O", 0.0122, 0.7996, 0.1003], ["Ga", 0.6701, 0.7371, 0.7221], ["O", 0.8692, 0.2193, 0.4671], ["O", 0.686, 0.3894, 0.5695], ["O", 0.2008, 0.6865, 0.933], ["Ga", 0.7933, 0.2689, 0.066], ["Ga", 0.3204, 0.701, 0.6887], ["O", 0.004, 0.8455, 0.3338], ["Ga", 0.3032, 0.0069, 0.1222], ["O", 0.39, 0.0588, 0.3987], ["O", 0.0068, 0.7266, 0.5602], ["Ga", 0.8983, 0.1713, 0.3116], ["O", 0.8334, 0.5791, 0.5936], ["O", 0.93, 0.9771, 0.5637], ["Mg", 0.7634, 0.941, 0.6304], ["O", 0.4599, 0.3888, 0.4166], ["Ga", 0.4483, 0.9302, 0.3301], ["O", 0.8203, 0.0316, 0.3598], ["O", 0.6264, 0.2656, 0.0627], ["O", 0.7896, 0.2265, 0.2141], ["Ga", 0.2465, 0.5772, 0.425], ["O", 0.5968, 0.4969, 0.2276], ["O", 0.6326, 0.5842, 0.7097], ["Ga", 0.3517, 0.4213, 0.7726], ["Ga", 0.1768, 0.2077, 0.7295], ["O", 0.9879, 0.437, 0.4831], ["O", 0.5887, 0.983, 0.2726], ["O", 0.8636, 0.3546, 0.672], ["Ga", 0.9685, 0.5994, 0.46], ["O", 0.5809, 0.5944, 0.4702], ["O", 0.6913, 0.3323, 0.8255], ["O", 0.1709, 0.9554, 0.4864], ["O", 0.0518, 0.2257, 0.3189], ["O", 0.4483, 0.4326, 0.6425], ["Ga", 0.4991, 0.5779, 0.6108]]}, "structure_after_r2scan": {"lattice_angstrom": [[11.925, -0.146, 0.089], [-0.146, 11.395, 0.165], [0.089, 0.165, 11.493]], "sites_fractional": [["O", 0.2669, 0.1644, 0.8647], ["O", 0.2195, 0.7963, 0.7047], ["O", 0.2105, 0.4166, 0.4364], ["O", 0.6378, 0.8899, 0.7628], ["Ga", 0.5778, 0.3572, 0.9422], ["O", 0.2201, 0.2008, 0.4734], ["Ga", 0.0597, 0.7142, 0.2416], ["O", 0.0182, 0.3124, 0.1065], ["Ga", 0.7574, 0.5366, 0.9645], ["O", 0.3582, 0.6059, 0.3151], ["O", 0.6118, 0.2256, 0.4001], ["O", 0.0095, 0.9867, 0.886], ["Ga", 0.0879, 0.5991, 0.86], ["O", 0.0794, 0.2866, 0.8304], ["Ga", 0.3649, 0.7155, 0.191], ["O", 0.5947, 0.9338, 0.0343], ["Ga", 0.4608, 0.0793, 0.5336], ["Ga", 0.7484, 0.458, 0.7154], ["Ga", 0.1629, 0.0395, 0.8941], ["Ga", 0.9234, 0.6579, 0.7049], ["Ga", 0.6774, 0.9536, 0.8988], ["Mg", 0.7944, 0.576, 0.2477], ["Ga", 0.088, 0.3119, 0.4518], ["Ga", 0.664, 0.0785, 0.379], ["O", 0.2314, 0.9286, 0.994], ["Ga", 0.1254, 0.3526, 0.9704], ["Ga", 0.953, 0.0706, 0.0147], ["O", 0.207, 0.0732, 0.2327], ["Ga", 0.4915, 0.536, 0.3558], ["O", 0.2321, 0.2994, 0.085], ["O", 0.4427, 0.2225, 0.5824], ["Ga", 0.5658, 0.5983, 0.1036], ["O", 0.4338, 0.3327, 0.9012], ["O", 0.5394, 0.7312, 0.192], ["Mg", 0.5634, 0.1028, 0.0412], ["O", 0.044, 0.4951, 0.9753], ["Ga", 0.9221, 0.8664, 0.8353], ["Ga", 0.0284, 0.8704, 0.4939], ["O", 0.6517, 0.1113, 0.8871], ["O", 0.9306, 0.0515, 0.1757], ["O", 0.3796, 0.5827, 0.7917], ["O", 0.8275, 0.5583, 0.8265], ["Ga", 0.8821, 0.924, 0.2704], ["Ga", 0.2322, 0.0683, 0.3913], ["O", 0.2667, 0.338, 0.6678], ["O", 0.7775, 0.8331, 0.2025], ["O", 0.3989, 0.9549, 0.6161], ["O", 0.2058, 0.7233, 0.1695], ["O", 0.9575, 0.5863, 0.2022], ["O", 0.4018, 0.1138, 0.0667], ["O", 0.1059, 0.6362, 0.3806], ["Ga", 0.0044, 0.3744, 0.7194], ["Ga", 0.3235, 0.3234, 0.5117], ["O", 0.9949, 0.7258, 0.8413], ["O", 0.2445, 0.4448, 0.8934], ["O", 0.8546, 0.1826, 0.9578], ["O", 0.4808, 0.7338, 0.6585], ["O", 0.6018, 0.0075, 0.5204], ["O", 0.7401, 0.6424, 0.0835], ["Ga", 0.5579, 0.3264, 0.5309], ["O", 0.4703, 0.8099, 0.4149], ["Ga", 0.9257, 0.1379, 0.5952], ["Ga", 0.154, 0.7893, 0.0311], ["Ga", 0.6311, 0.8633, 0.1713], ["O", 0.6845, 0.7935, 0.5588], ["Ga", 0.8206, 0.3735, 0.4717], ["Mg", 0.8527, 0.771, 0.0671], ["O", 0.3688, 0.8839, 0.1974], ["Ga", 0.5263, 0.8502, 0.5523], ["O", 0.8406, 0.6628, 0.3857], ["O", 0.0498, 0.2477, 0.612], ["O", 0.3234, 0.5959, 0.5581], ["O", 0.4065, 0.6198, 0.0637], ["O", 0.1679, 0.0468, 0.7205], ["O", 0.8185, 0.4245, 0.0661], ["O", 0.8142, 0.8912, 0.9488], ["Mg", 0.6517, 0.3349, 0.2644], ["O", 0.8347, 0.8011, 0.719], ["Ga", 0.769, 0.2044, 0.8122], ["Ga", 0.9668, 0.4611, 0.1116], ["Ga", 0.7298, 0.6521, 0.4955], ["Ga", 0.2453, 0.9378, 0.6357], ["O", 0.1007, 0.1195, 0.0279], ["O", 0.8147, 0.0954, 0.7037], ["O", 0.6009, 0.5145, 0.9706], ["Ga", 0.3213, 0.5787, 0.9426], ["Ga", 0.3355, 0.2349, 0.9864], ["O", 0.0426, 0.5329, 0.7215], ["Ga", 0.1212, 0.2013, 0.1698], ["O", 0.7672, 0.4325, 0.3376], ["O", 0.0129, 0.7959, 0.0958], ["Ga", 0.6786, 0.7451, 0.7239], ["O", 0.8671, 0.2187, 0.4663], ["O", 0.6974, 0.3783, 0.576], ["O", 0.204, 0.6818, 0.9267], ["Ga", 0.7843, 0.2642, 0.0711], ["Ga", 0.3259, 0.6943, 0.6807], ["O", 0.0018, 0.8468, 0.3338], ["Ga", 0.2973, 0.003, 0.1203], ["O", 0.3886, 0.059, 0.3896], ["O", 0.0012, 0.7246, 0.5665], ["Ga", 0.8941, 0.1656, 0.3095], ["O", 0.8311, 0.5717, 0.5972], ["O", 0.9386, 0.9793, 0.5617], ["Mg", 0.7679, 0.9455, 0.6208], ["O", 0.4494, 0.3945, 0.4303], ["Ga", 0.4512, 0.9325, 0.3212], ["O", 0.8094, 0.0254, 0.3693], ["O", 0.6227, 0.2683, 0.0723], ["O", 0.7784, 0.2224, 0.2239], ["Ga", 0.2421, 0.5761, 0.4266], ["O", 0.5732, 0.4909, 0.2279], ["O", 0.6427, 0.5905, 0.7169], ["Ga", 0.3633, 0.4145, 0.7694], ["Ga", 0.1831, 0.2115, 0.7265], ["O", 0.9731, 0.4337, 0.4783], ["O", 0.5888, 0.9945, 0.2614], ["O", 0.8591, 0.3326, 0.7182], ["Ga", 0.9679, 0.6002, 0.464], ["O", 0.586, 0.5881, 0.4741], ["O", 0.6872, 0.3453, 0.8329], ["O", 0.1743, 0.943, 0.4869], ["O", 0.0454, 0.219, 0.3211], ["O", 0.4848, 0.4244, 0.6615], ["Ga", 0.5134, 0.5774, 0.624]]}, "run_times": ["r²SCAN and HSE06 on the channel's crystal in our DFT code (8 atoms): 44 s on 16 vCPUs (Intel Xeon).", "melt, quench and vibrations of the glass with PET-MAD, 6 runs (125 atoms): 1,055 to 1,255 s each on 4 vCPUs (Intel Xeon).", "r²SCAN relaxation of the glass in our DFT code, 6 runs (125 atoms): 165 to 654 s each on 16 vCPUs (AMD EPYC, Intel Xeon).", "levels of the glass in our DFT code, once with HSE06 and twice with dielectric-dependent PBE0, 6 runs (125 atoms): 412 to 789 s each on 16 vCPUs (AMD EPYC, Intel Xeon).", "melt and quench of the insulator on the channel with PET-MAD, 10 runs (256 atoms): 844 to 1,543 s each on 16 vCPUs (AMD EPYC, Intel Xeon).", "r²SCAN relaxation of the stack in our DFT code, 10 runs (256 atoms): 254 to 946 s each on 16 vCPUs (AMD EPYC, Intel Xeon)."]}